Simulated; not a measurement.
{"formula": "La6Fe9Al5", "space_group": "I4/mcm", "property": "relaxed structure and formation energy", "method": {"name": "r²SCAN", "program": "dft", "known_error": "On magnetic metals in our tests, it missed measured formation enthalpies by 0.08 eV per atom and volumes by 2% on average. Its competing phases and elements may have used any of our builds. Put on one zero, their energies agreed within 0.13 meV per atom in nine of ten, but about one magnetic run in fifty ended in another state."}, "notes": ["A learned potential took the relaxation's first steps, and DFT finished it. No distortion of lower symmetry was looked for, except any that an order of spins or orbitals brings, so the crystal may be unstable against one.", "The hull is built from a list of measured and predicted phases of these elements, in the same method. Most of those were relaxed by a learned potential and then loosely by DFT, which in a few left the potential's cell as it was.", "In our tests the cohesive energies of 22 transition metals missed by 0.4 eV per atom on average, and a compound carries its elements' errors in proportion.", "The states at the Fermi level are averaged over about 0.1 eV.", "A label such as La1 counts that element's sites, in the structure's order.", "The formation energy is relative to double hcp La, ferromagnetic bcc Fe and fcc Al.", "Our list of phases has no other structure of this formula, so none was compared.", "The relaxed crystal is itself among the listed phases, one from the Materials Project.", "r²SCAN puts the magnetic metals Cr, Fe and Co too low in energy beside many of their compounds, so one that has been made can seem unstable, most of all where that element is among its competing phases. In our tests, the formation energies of CoSb, Co₂P, Zr₂Co, HfCo₂, FeGe, FeSi and Cr₃Si lay about 0.1 to 0.2 eV per atom above measured ones, but those of Pt's alloys with Cr or Fe (CrPt₃, FePt, FePt₃ and Fe₃Pt) lay about as far below.", "r²SCAN can give a metal moments that are too large, or that the real one lacks, and can choose the wrong order."], "caution": "Some of these results are doubtful; see the notes after them.", "structure": {"cell": {"a": 8.248, "c": 24.347}, "sites": [["La", "8f", 0, 0, 0.108], ["La", "16l", 0.1683, 0.6683, 0.191], ["Fe", "4d", 0, 0.5, 0], ["Fe", "16k", 0.0703, 0.2106, 0], ["Fe", "16l", 0.1765, 0.6765, 0.0546], ["Al", "4a", 0, 0, 0.25], ["Al", "16l", 0.1173, 0.6173, 0.4083]], "relaxed_in": "r²SCAN", "before_relaxation": {"source": "a calculated one from the Materials Project", "space_group": "I4/mcm", "cell": {"a": 8.208, "c": 23.962}, "sites": [["La", "8f", 0, 0, 0.1066], ["La", "16l", 0.1682, 0.6682, 0.1891], ["Fe", "4d", 0, 0.5, 0], ["Fe", "16k", 0.0681, 0.2104, 0], ["Fe", "16l", 0.1762, 0.6762, 0.0553], ["Al", "4a", 0, 0, 0.25], ["Al", "16l", 0.1185, 0.6185, 0.4089]]}}, "values": {"formation_energy_eV_per_atom": -0.201, "energy_above_hull_meV_per_atom": 35, "cohesive_energy_eV_per_atom": 4.38, "band_gap_eV": 0.0, "states_at_fermi_level_per_eV_per_atom": 0.87, "unenhanced_sommerfeld_coefficient_mJ_per_K2_per_mol_of_atoms": 2.04, "density_g_per_cm3": 5.9, "volume_Å3_per_atom": 20.7, "magnetic_order": "ferromagnetic", "kind_of_order_is_decided_in_this_method": false, "net_moment_μB_per_formula_unit": 21.87, "dimensions_of_bonding": 3, "is_polar": false, "nearest_neighbours_Å": {"Fe–Fe": 2.45, "Fe–Al": 2.57, "La–Fe": 3.2, "La–Al": 3.33}, "neighbours": {"La1": "8 Fe (4 at 3.20 and 4 at 3.31 Å), 5 Al (4 at 3.33 and 1 at 3.46 Å) and 4 La at 3.67 Å", "La2": "1 Fe at 3.32 Å, 5 Al (2 at 3.39, 2 at 3.40 and 1 at 3.48 Å) and 6 La at 3.45 to 4.00 Å", "Fe1": "8 Fe (4 at 2.45 and 4 at 2.46 Å) and 4 Al at 2.62 Å [icosahedron]", "Fe2": "8 Fe at 2.46 to 2.60 Å, 2 Al at 2.67 Å and 2 La at 3.20 Å", "Fe3": "6 Fe at 2.45 to 2.66 Å, 3 Al (1 at 2.57 and 2 at 2.63 Å) and 3 La (2 at 3.31 and 1 at 3.32 Å) [icosahedron]", "Al1": "10 La (8 at 3.39 and 2 at 3.46 Å)", "Al2": "6 Fe at 2.57 to 2.67 Å, 1 Al at 2.74 Å and 5 La (2 at 3.33, 2 at 3.40 and 1 at 3.48 Å) [icosahedron]"}, "lowest_mixture_of_other_formulas": [{"formula": "LaAl", "space_group": "Cmcm", "share_of_atoms": 0.45, "formation_energy_eV_per_atom": -0.466, "structure_is_from": "the Materials Project"}, {"formula": "Fe", "share_of_atoms": 0.45}, {"formula": "La3Al", "space_group": "P6_3/mmc", "share_of_atoms": 0.1, "formation_energy_eV_per_atom": -0.259, "structure_is_from": "the Materials Project"}], "energy_above_that_mixture_meV_per_atom": 35}, "notes_on_the_results": {"notes": ["The magnetic order is undecided, since the lowest states are too close to rank with confidence."]}, "run_times": {"relaxation_and_ground_state": ["The learned potential PET-OMat, first guess at the structure, which DFT may not use (40 atoms): 9 s on 4 vCPUs (AMD EPYC).", "r²SCAN single point, 3 runs (40 atoms, spin-polarised): from 98 s (16 k-points) to 7.6 min (147 k-points) on 4 vCPUs (Intel Xeon), summing to 16 min.", "r²SCAN single point, 26 runs: from 12 s (40 atoms, 36 k-points, light settings) to 2.6 min (80 atoms, 64 k-points, spin-polarised) on 16 vCPUs, summing to 21 min.", "r²SCAN relaxation (40 atoms, 75 k-points, spin-polarised, 6 steps): 8 s on one H100 GPU.", "r²SCAN relaxation, 2 runs (spin-polarised, 5 steps): 78 s (40 atoms, 75 k-points) and 97 s (80 atoms, 32 k-points) on 16 vCPUs (Intel Xeon).", "r²SCAN single point with band energies (40 atoms, 128 k-points, bands at 34 k-points, spin-polarised): 7 s on one H100 GPU.", "Together these used 7.4 vCPU-hours and 15 s of an H100."]}}